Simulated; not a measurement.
{"formula": "MnSeO4", "space_group": "Pmn2_1", "property": "relaxed structure and formation energy", "method": {"name": "r²SCAN+U (U = 1.7 eV on Mn)", "program": "dft", "known_error": "On oxides and halides with a U in our tests, it missed measured formation enthalpies by 0.03 eV per atom and volumes by 1% on average. Its competing phases and elements may have used any of our builds. Put on one zero, their energies agreed within 0.13 meV per atom in nine of ten, but about one magnetic run in fifty ended in another state."}, "notes": ["A learned potential took the relaxation's first steps, and DFT finished it. No distortion of lower symmetry was looked for, except any that an order of spins or orbitals brings, so the crystal may be unstable against one.", "The hull is built from a list of measured and predicted phases of these elements, in the same method. Most of those were relaxed by a learned potential and then loosely by DFT, which in a few left the potential's cell as it was.", "The energies of the metals with a U, and of O₂, F₂ and Cl₂, each have a shift that is fitted to measured formation enthalpies.", "A label such as O1 counts that element's sites, in the structure's order.", "The formation energy is relative to Mn's fitted energy, trigonal Se and O₂'s fitted energy.", "Its gap is called direct or indirect in the zone of the magnetic cell, which is twice as large as the crystal's primitive cell and folds its bands.", "In our tests on oxides of divalent Mn or Ni, the gap in r²SCAN with a U was mostly too narrow, by up to 1.8 eV.", "r²SCAN+U can choose the wrong magnetic order, or give one to a crystal that really has none."], "structure": {"cell": {"a": 6.27, "b": 4.963, "c": 4.887}, "sites": [["Mn", "2a", 0, 0.0766, 0], ["Se", "2a", 0, 0.6547, 0.4438], ["O", "2a", 0, 0.3407, 0.3493], ["O", "2a", 0, 0.6895, 0.7762], ["O", "4b", 0.2053, 0.8194, 0.3053]], "relaxed_in": "r²SCAN+U (U = 1.7 eV on Mn)", "before_relaxation": {"source": "a calculated one from the Alexandria database", "space_group": "Pmn2_1", "cell": {"a": 6.331, "b": 5.078, "c": 4.992}, "sites": [["Mn", "2a", 0, 0.0728, 0], ["Se", "2a", 0, 0.6587, 0.4371], ["O", "2a", 0, 0.3479, 0.3398], ["O", "2a", 0, 0.6923, 0.7679], ["O", "4b", 0.2063, 0.8253, 0.2989]]}}, "values": {"formation_energy_eV_per_atom": -1.285, "energy_above_hull_meV_per_atom": 82, "band_gap_eV": 2.93, "gap_is_direct": false, "least_direct_gap_eV": 3.09, "density_g_per_cm3": 4.32, "volume_Å3_per_atom": 12.67, "magnetic_order": "antiferromagnetic", "kind_of_order_is_decided_in_this_method": true, "net_moment_μB_per_formula_unit": 0.0, "dimensions_of_bonding": 3, "is_polar": true, "nearest_neighbours_Å": {"Se–O": 1.63, "Mn–O": 2.14}, "neighbours": {"Mn": "6 O at 2.14 to 2.35 Å [MnO₆ octahedron, angles 66 to 119°]", "Se": "4 O (2 at 1.63 and 2 at 1.67 Å) [SeO₄ tetrahedron, angles 101 to 113°]", "O1": "1 Se at 1.63 Å and 1 Mn at 2.15 Å (Se–O–Mn 144°)", "O2": "1 Se at 1.63 Å and 1 Mn at 2.21 Å (Se–O–Mn 126°)", "O3": "1 Se at 1.67 Å and 2 Mn at 2.14 and 2.35 Å"}, "lowest_mixture_of_other_formulas": [{"formula": "Mn(SeO3)2", "space_group": "P2_1/c", "share_of_atoms": 0.75, "formation_energy_eV_per_atom": -1.211, "structure_is_from": "the Materials Project"}, {"formula": "MnO2", "space_group": "P4_2/mnm", "share_of_atoms": 0.25, "formation_energy_eV_per_atom": -1.836, "structure_is_from": "the Materials Project"}], "energy_above_that_mixture_meV_per_atom": 82}, "measured": ["Measured on MnSeO4 (α, NiSO4 type, Cmcm): density 4.311 g/cm³ (X-ray density).", "Measured on MnSeO4 (α, NiSO4 type, Cmcm): density 4.175 g/cm³ (X-ray density).", "Measured on MnSeO4 (Pnma): volume 13.39 Å³/atom (diffraction)."], "notes_on_the_results": {"notes": ["Through its 6 O, Mn shares an edge with 1 Se, and corners with 4 Mn (Mn–O–Mn 129°) and 4 Se. Through its 4 O, Se shares an edge with 1 Mn, and corners with 4 Mn.", "Another structure of this formula, a measured one (COD 1537317) in space group Pnma, lies 22 meV per atom below the crystal. That structure has a formation energy of −1.306 eV per atom and 13.5 Å³ per atom, and is listed with 24 atoms in its primitive cell. On its own mesh of k-points, that structure's gap is 2.6 eV in r²SCAN+U (a full calculation may find another magnetic order, and a gap that differs by about 1 eV).", "Occupations of the d shells' natural orbitals, out of 1 for each spin, with U = 1.7 eV on Mn: Mn, majority 1.00 × 2, 0.99 × 3 and minority 0.08, 0.06, 0.03, 0.02 × 2."]}, "run_times": {"relaxation_and_ground_state": ["The learned potential PET-OMat, first guess at the structure, which DFT may not use (12 atoms): 11 s on 4 vCPUs (Intel Xeon).", "r²SCAN+U single point, 16 runs (spin-polarised): from 13 s (12 atoms, 36 k-points, light settings) to 61 s (12 atoms, 240 k-points) on 4 vCPUs (Intel Xeon), summing to 6.2 min.", "r²SCAN+U single point (24 atoms, 120 k-points, spin-polarised): 24 s on 16 vCPUs (Intel Xeon).", "r²SCAN+U relaxation (12 atoms, 72 k-points, spin-polarised, 7 steps): 14 s on 16 vCPUs (AMD EPYC).", "r²SCAN+U single point with band energies, 3 runs (24 atoms, 120 k-points, spin-polarised): from 22 s (bands at 14 k-points) to 34 s (bands at 73 k-points) on 16 vCPUs (AMD EPYC), summing to 86 s.", "Together these used 59 vCPU-minutes."]}}